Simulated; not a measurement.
{"formula": "Ba3CaO4", "space_group": "Amm2", "property": "point defect", "of": {"defect": "O vacancy", "site": ["O", "4d", 0, 0.2205, 0.2879]}, "method": {"name": "r²SCAN supercell at one k-point, searched from several starting structures in PBEsol, corrected for its size, and set against HSE06's band edges", "program": "VASP 6.6.1, with our DFT code for the band edges and the permittivity, and pydefect 0.10.1 for the correction", "known_error": "Seven anion vacancies' levels were 0.6 eV from measured ones on average; formation energies were 0.5 eV off for Schottky and Frenkel pairs, nearly all in halides, and a like calculation of neutral oxygen vacancies was 0.8 eV off."}, "notes": ["The remaining notes are on the crystal's structure and ground state.", "The gap in r²SCAN is typically 20 to 30% too narrow, by our tests."], "caution": "Some of these results are doubtful; see the notes after them.", "values": {"stable_charges": null, "transition_levels": null, "formation_energy_with_fermi_level_at_valence_band_top_eV": null, "formation_energy_with_fermi_level_in_mid_gap_eV": null}, "structure": {"cell": {"a": 5.317, "b": 7.775, "c": 7.768}, "sites": [["Ba", "2a", 0, 0, 0], ["Ba", "4e", 0.5, 0.2499, 0.246], ["Ca", "2a", 0, 0, 0.4725], ["O", "2b", 0.5, 0, 0.5049], ["O", "2b", 0.5, 0, 0.9955], ["O", "4d", 0, 0.2205, 0.2879]], "relaxed_in": "r²SCAN", "starting_structure": "a calculated one from the Open Quantum Materials Database"}, "ground_state": {"method": "r²SCAN", "program": "our DFT code", "energy_above_hull_meV_per_atom": 103, "magnetic_order": "none"}, "notes_on_the_results": {"notes": ["By its imaginary polar vibration the perfect crystal would distort at 0 K, and these numbers are for the undistorted form.", "Charges from +2 to 0 were calculated, in a supercell of 64 atoms whose images lie 11.0 Å apart. There, at one mean-value k-point, away from Γ, VASP relaxed eight defect structures with PBEsol, and then, with r²SCAN, the best at each charge that the defect held. A relaxation stops, often at its first step in the second functional, once it is predicted to gain under 4 meV more in the first or 8 meV in the second, and that gain is counted. One that runs out of steps may have up to 50 meV left. The size correction (after Kumagai and Oba) uses a static permittivity taken as 25 to over 200 by axis. In our DFT code's perturbation theory with r²SCAN a polar vibration is imaginary, at 156i cm⁻¹, so the crystal has no static permittivity of its own, and that vibration is taken as real and very soft. Of three sites it is on the one that is lowest at a charge of +2, by 0.09 and 0.32 eV in PBEsol. Its other charges were started only there, and on another site its levels may differ.", "In our DFT code's perturbation theory with r²SCAN a polar vibration at Γ is imaginary, at 156i cm⁻¹, so the crystal would distort, unless zero-point motion or heat holds it. The numbers below are for its undistorted form, and may include some of that distortion's gain. Any correction for the cell's size uses a stand-in for its permittivity. So they are printed only as calculated, and, whatever is said below, none counts as a value.", "The band edges are HSE06's, by our DFT code, 3.8 eV apart. Aligned by the mean electrostatic potential, HSE06's valence-band top lies 0.72 eV below r²SCAN's, and its conduction-band bottom 0.34 eV above r²SCAN's, whose gap is 2.69 eV with the supercell's settings. Unless it is said below, a deep level stays put while those edges move, so its depth changes by that edge's shift.", "The defect's levels aren't settled, since the perfect crystal itself gains by the distortion that the defect sets off.", "What follows is what came out all the same, and none of it is settled. Started from the distortion around one of the defect's states, the perfect supercell falls by 0.38 eV in PBEsol, and each state's energy may hold a gain of that kind. As the Fermi level rises through the gap, the defect's charge goes from +2 to +1, then 0. (+2/+1) lies 2.35 eV above the valence-band top and 1.40 eV below the conduction-band bottom. (+1/0) lies 3.42 eV above the valence-band top and 0.34 eV below the conduction-band bottom.", "At a charge of +2, its nearest Ca (at first 2.24 Å away) moves about 0.65 Å outwards, and its 2 nearest Ba (at first 2.69 Å away) move about 0.05 Å outwards. At a charge of +1, with one unpaired electron and 65% of the atoms' spin on four Ba and one Ca, its nearest Ca (at first 2.24 Å away) moves about 0.5 Å outwards, and its 2 nearest Ba (at first 2.69 Å away) move by under 0.05 Å on average. At a charge of 0, its nearest Ca (at first 2.24 Å away) moves about 0.4 Å outwards, and its 2 nearest Ba (at first 2.69 Å away) move about 0.05 Å outwards.", "Formation energy, not settled: −1.55 eV with the Fermi level in mid-gap (−5.30 eV at the valence-band top and 0.47 eV at the conduction-band bottom), under the conditions of growth that favour the defect most, with a chemical potential, counted from the element at 0 K, of −5.46 eV for O, in equilibrium with solid BaO from the Materials Project and solid Ba₂O from our own calculations. Under the conditions that favour it least, it costs 4.36 eV more. Where the energy is below zero, the defect would form until it had moved the Fermi level. These energies put the crystal 103 meV per atom above its competing phases of other formulas, so it is taken as level with them, which narrows the chemical potentials' range or fixes them.", "At a charge of +1 the defect can capture a hole from the valence-band top, which frees 2.35 eV. Its luminescence isn't settled, since its levels aren't, so these numbers are only for information. The atoms then move, by 7.4 amu^½ Å in mass-weighted distance, and give 0.80 eV to phonons, so the emission peaks at 1.55 eV. Of that relaxation, 0.45 eV is the correction for the cell's size, mostly for the ions' polarisation beyond it. The motion and its forces are only those within the cell. By the forces that set off that motion, the phonons' mean energy is 40 meV, and so the Huang–Rhys factor is 20. That makes the band 0.42 eV wide at half its height in the cold, and 0.52 eV at 300 K. The two states' parabolas cross 0.75 eV up, which is the classical barrier to capture without light. Any error in HSE06's gap passes into these energies.", "No run was made at a negative charge, since the search stops where PBEsol shows no level of the defect's own for more electrons, so such a state isn't ruled out."]}, "run_times": {"this_property": ["Our DFT code, r²SCAN single point (8 atoms, 54 k-points): 10 s on 4 vCPUs (Intel Xeon Platinum 8259CL).", "Our DFT code, HSE06 single point with band energies (8 atoms, 54 k-points, bands at 1 k-point): 29 s on 16 vCPUs (AMD EPYC).", "Our DFT code, r²SCAN single point with band energies (8 atoms, 108 k-points, bands at 4 k-points): 11 s on 4 vCPUs (Intel Xeon 6975P-C).", "Our DFT code, r²SCAN DFPT Γ-point phonons, permittivity and Born charges with their ground state (8 atoms, 96 k-points, further k-points of its own for the field's response): 20 s on 16 vCPUs (AMD EPYC).", "pydefect, finite-size charge corrections, 10 runs: 2 to 4 s each on 4 vCPUs, summing to 26 s.", "Its runs, timed or not, include those on the perfect crystal, and any on an element, but not those behind its hull of competing phases."]}}